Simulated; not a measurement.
{"formula": "BaAuAl2", "space_group": "R3m", "property": "orbital make-up of the electronic states", "method": {"name": "r²SCAN, with Löwdin's projections of the states", "program": "our DFT code", "known_error": "In our tests on 61 crystals, our DFT code and VASP agreed within 0.05 eV on a centre and 1 point on a share nine times in ten, but another choice of orbitals often changes a share by 10 to 60% of itself, and typically moves a centre by 0.1 eV, or by 0.3 for an early metal's d and 0.7 for a metal's p."}, "notes": ["Our DFT code projects the states on free atoms' orbitals, made orthogonal by Löwdin's method, and our own script averages over energy, so counts and shares are approximate.", "A shell's centre is the mean energy of the middle 80% of its filled states, over all its element's atoms, and its marks are the means around their 10% and 90% points. Its count includes its share of the bonds, so a formally empty shell has one too.", "Energies are from the Fermi level, and states are counted down to −12 eV, or −17 for Ba 5p and Al 3p. A shell may have gaps between its marks, so its centre is a mean and needn't be a level. Weight in a distant band can pull a mark far out, and the centre too.", "Densities of states are of both spins, and are converged to about 5%, except beside narrow peaks and in dips. Those at the Fermi level are averaged over about 0.1 eV, so beside a steep edge they take in its tail.", "The rest of the states lies in shells that aren't named, such as most elements' outer s, or in no orbital, as between the atoms. Most metals' empty p shells aren't projected on, so their neighbours' counts and shares take in part of that weight.", "The empty d shell of Ba is projected on for the shares, and not for the counts.", "The d shell of Ba is wide enough to take in part of the neighbours' states, so its weight at the Fermi level can be too high.", "These states are calculated without spin–orbit coupling, which would split Au 5d and Ba 5p."], "values": {"filled_shells": {"Ba 5p": {"electrons_per_atom": 6.0, "centre_eV": -13.87, "lower_mark_eV": -14.0, "upper_mark_eV": -13.6}, "Au 5d": {"electrons_per_atom": 9.6, "centre_eV": -5.53, "lower_mark_eV": -6.7, "upper_mark_eV": -4.5}, "Al 3p": {"electrons_per_atom": 2.6, "centre_eV": -2.78, "lower_mark_eV": -7.4, "upper_mark_eV": -0.3}}, "states_at_the_fermi_level_per_eV_per_atom": 0.59, "mean_states_per_eV_per_atom_in_ranges_from_the_fermi_level": {"−1.5 to 0 eV": 0.53, "−0.3 to 0 eV": 0.77, "0 to 0.3 eV": 0.42, "0 to 1.5 eV": 0.44}, "shares_at_the_fermi_level_percent": {"Al 3p": 48, "Ba 5d": 36, "Au 5d": 4, "the rest": 12}, "states_at_the_fermi_level_per_eV_per_atom_of_its_element": {"Ba 5d": 0.85, "Au 5d": 0.098, "Al 3p": 0.57}}, "structure": {"cell": {"a": 4.443, "c": 18.683}, "sites": [["Ba", "3a", 0, 0, 0], ["Au", "3a", 0, 0, 0.183], ["Al", "3a", 0, 0, 0.5296], ["Al", "3a", 0, 0, 0.8013]], "relaxed_in": "r²SCAN", "starting_structure": "a calculated one from the Alexandria database"}, "ground_state": {"method": "r²SCAN", "program": "our DFT code", "energy_above_hull_meV_per_atom": 67, "magnetic_order": "none"}, "notes_on_the_results": {"notes": ["Within 1.5 eV of the Fermi level the density of states, per eV and atom and averaged over about 0.1 eV, is highest (0.81) at −0.20 eV. It stays above half of that from −0.58 to +0.18 eV. Within 1.5 eV of the Fermi level it is lowest (0.23) at the upper end of that range.", "The remaining notes are on the crystal's structure and ground state.", "Another structure of this formula, one from Alexandria in space group Cmcm, lies 67 meV per atom below the crystal."]}, "run_times": {"this_property": ["Our DFT code, r²SCAN single point with density of states, 2 runs (4 atoms, 10×10×10 k-mesh, 17×17×17 k-mesh for the density of states): 21 to 23 s each on 16 vCPUs (Intel Xeon).", "Of these, the runs added for the analysis of the shells (methods run: r²SCAN) used 5.6 vCPU-minutes.", "Of these, the runs added for the analysis of the Fermi level (methods run: r²SCAN) used 6.1 vCPU-minutes.", "A calculation may also rest on runs that weren't added for it."]}}